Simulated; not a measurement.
{"formula": "MgPd5Pt2", "space_group": "Pbam", "property": "optical response and colour of a metal", "method": {"name": "r²SCAN", "program": "dft", "known_error": "In our tests on 21 metals, its reflectance near 633 nm missed the measured one by 4 percentage points in the median, but by 19 to 28 in copper, TiN and AuAl₂, and in an earlier test by 38 in VN."}, "notes": ["The spectrum is that of independent particles, without local fields or spin–orbit coupling. The free electrons' damping isn't calculated, but taken as 0.1 eV. The transitions between bands are smeared by 0.1 eV, and their lifetimes, which would smooth peaks and dips, are left out.", "A reflectance is a flat surface's at normal incidence, and the colour is that of its mirror reflection in daylight. They and ε are means over polarisations. The film is free-standing and has that mean ε, and the sunlight is AM1.5G. The sphere is far smaller than the wavelength, and a value for a range is a mean over photon energy.", "The lowest plasmon is taken as the first energy at which ε₁ rises through zero with an ε₂ under 2, or under 5 if that zero is sharp."], "values": {"unscreened_plasma_energy_of_free_electrons_eV": 4.25, "least_unscreened_plasma_energy_over_polarisations_eV": 3.86, "polarisation_of_plasmon_and_onset": "along a", "lowest_plasmon_eV": null, "interband_onset_eV": null, "reflectance_percent": {"450 nm": 65, "550 nm": 68, "633 nm": 71, "650 nm": 71}, "permittivity_at_633_nm": {"ε1": -15, "ε2": 21}, "interband_ε2": {"0.5 eV": 135, "0.75 eV": 73, "1 eV": 50, "1.25 eV": 37, "1.5 eV": 31, "2 eV": 20, "3 eV": 10, "5 eV": 4.7}, "plasmonic_quality_−ε1/ε2_at_633_nm": 0.73, "colour_CIELAB": {"L*": 86, "a*": 1, "b*": 3, "C*": 3}, "sunlight_absorbed_by_an_opaque_piece_percent": 27, "daylight_through_a_10_nm_film_percent": 21, "width_of_hyperbolic_range_eV": 0.0, "absorption_of_a_small_sphere_in_water_um2_per_um3": {"400 to 700 nm": 15, "700 to 1350 nm": 3.1}, "mean_interband_ε2_from_800_to_2500_nm": 58}, "structure": {"cell": {"a": 5.499, "b": 11.042, "c": 3.969}, "sites": [["Mg", "2a", 0, 0, 0], ["Pd", "2c", 0, 0.5, 0], ["Pd", "4g", 0.0165, 0.2472, 0], ["Pd", "4h", 0.2387, 0.8766, 0.5], ["Pt", "4h", 0.2381, 0.6261, 0.5]], "relaxed_in": "r²SCAN", "starting_structure": "a calculated one from the Alexandria database"}, "ground_state": {"method": "r²SCAN", "program": "dft", "energy_above_hull_meV_per_atom": 20, "magnetic_order": "none"}, "notes_on_the_results": {"notes": ["The free electrons' plasma energy is 4.25 eV (4.8 along a, 4.1 along b and 3.9 along c). The plasmon is given for light polarised along a, where the crystal conducts best. That polarisation's ε₁ first rises through zero at 7.45 eV, but with an ε₂ of 2.4 that is too damped to count as a plasmon. With such a loss a zero counts only if its width is under a fifth of its energy, and this one's width is 4.80 eV. That polarisation has no plasmon up to 24 eV.", "For light polarised along a, the ε₂ of the transitions between bands is already over 1 at 0.3 eV, the lowest energy that is looked at, so no onset is given.", "The absorption of a small sphere of it in water has no strong, clear peak between 0.5 and 5 eV, but rises to 105 μm² per μm³ by 5 eV. The sphere's plasmon needs ε₁ near −3.5 and a small ε₂.", "From 7.32 eV to 7.45 eV, ε₁ is negative for one polarisation and positive for another. But to count as hyperbolic it has to be larger in size than ε₂ in both, and no such range is 0.05 eV wide. Within that stretch it comes nearest at 7.40 eV, where ε is −0.06 + 2.4i along a, 0.03 + 2.4i along b and 0.06 + 2.5i along c."]}, "run_times": {"this_property": ["r²SCAN single point with independent-particle optics (16 atoms, 252 k-points, 126-point k-mesh for the optics, 282 bands, k·p interpolation between the k-points): 3.2 min on 4 vCPUs (AMD EPYC)."]}}